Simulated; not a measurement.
{"formula": "Rb2AgPbCl6", "space_group": "P2_1/c", "property": "orbital make-up of the electronic states", "method": {"name": "r²SCAN+rVV10, with Löwdin's projections of the states", "program": "our DFT code", "known_error": "In our tests on 61 crystals, our DFT code and VASP agreed within 0.05 eV on a centre and 1 point on a share nine times in ten, but another choice of orbitals often changes a share by 10 to 60% of itself, and typically moves a centre by 0.1 eV, or by 0.3 for an early metal's d and 0.7 for a metal's p."}, "notes": ["Our DFT code projects the states on free atoms' orbitals, made orthogonal by Löwdin's method, and our own script averages over energy, so counts and shares are approximate.", "A shell's centre is the mean energy of the middle 80% of its filled states, over all its element's atoms, and its marks are the means around their 10% and 90% points. Its count includes its share of the bonds, so a formally empty shell has one too.", "Energies are from the Fermi level, and states are counted down to −12 eV, or −17 for Rb 4p, Pb 6s, Pb 6p and Cl 3p. A shell may have gaps between its marks, so its centre is a mean and needn't be a level. Weight in a distant band can pull a mark far out, and the centre too.", "Densities of states are of both spins, and are converged to about 5%, except beside narrow peaks and in dips. Those at the Fermi level are averaged over about 0.1 eV, so beside a steep edge they take in its tail.", "The empty d shell of Rb isn't projected on, though those of Ca, Sr and Ba are. So the other atoms' figures take in part of that weight, and can read up to about a fifth higher than they would beside one of those three.", "The rest of the states lies in shells that aren't named, such as most elements' outer s, or in no orbital, as between the atoms. Most metals' empty p shells aren't projected on, so their neighbours' counts and shares take in part of that weight.", "These states are calculated without spin–orbit coupling, which would split Pb 6p and Rb 4p."], "caution": "The crystal's structure or ground state is in some doubt; see the notes after the results.", "values": {"filled_shells": {"Rb 4p": {"electrons_per_atom": 6.0, "centre_eV": -9.89, "lower_mark_eV": -9.9, "upper_mark_eV": -9.8}, "Ag 4d": {"electrons_per_atom": 9.7, "centre_eV": -2.92, "lower_mark_eV": -4.3, "upper_mark_eV": -1.1}, "Pb 6s": {"electrons_per_atom": 1.8, "centre_eV": -6.83, "lower_mark_eV": -10.1, "upper_mark_eV": -1.0}, "Pb 6p": {"electrons_per_atom": 1.4, "centre_eV": null, "lower_mark_eV": null, "upper_mark_eV": -1.9}, "Cl 3p": {"electrons_per_atom": 5.6, "centre_eV": -2.58, "lower_mark_eV": -4.3, "upper_mark_eV": -1.5}}, "states_at_the_fermi_level_per_eV_per_atom": 0.16, "mean_states_per_eV_per_atom_in_ranges_from_the_fermi_level": {"−1.5 to 0 eV": 0.31, "−0.3 to 0 eV": 0.15, "0 to 0.3 eV": 0.17, "0 to 1.5 eV": 0.067}, "shares_at_the_fermi_level_percent": {"Cl 3p": 59, "Ag 4d": 18, "Pb 6s": 17, "Pb 6p": 2, "the rest": 3}, "states_at_the_fermi_level_per_eV_per_atom_of_its_element": {"Ag 4d": 0.3, "Pb 6s": 0.28, "Pb 6p": 0.031, "Cl 3p": 0.16}}, "structure": {"cell": {"a": 7.35, "b": 7.502, "c": 12.786, "beta": 124.83}, "sites": [["Rb", "4e", 0.2365, 0.0484, 0.7494], ["Ag", "2a", 0, 0, 0], ["Pb", "2d", 0.5, 0, 0.5], ["Cl", "4e", 0.1727, 0.215, 0.4695], ["Cl", "4e", 0.2574, 0.7046, 0.4715], ["Cl", "4e", 0.2995, 0.0045, 0.2432]], "relaxed_in": "r²SCAN+rVV10", "starting_structure": "a calculated one from the Open Quantum Materials Database"}, "ground_state": {"method": "r²SCAN+rVV10", "program": "our DFT code", "energy_above_hull_meV_per_atom": 28, "magnetic_order": "none"}, "notes_on_the_results": {"notes": ["Part of Pb 6p lies far down, among the s bands, which pull its lower mark down to −14.9 eV, and can pull its centre too, which comes out at −6.16 eV, so neither is given as a value.", "Within 1.5 eV of the Fermi level the density of states, per eV and atom and averaged over about 0.1 eV, is highest (0.59) at −1.45 eV. It stays above half of that from −2.98 to −1.32 eV, which reaches beyond those 1.5 eV. Within 1.5 eV of the Fermi level it is lowest (0.000) at the upper end of that range.", "The remaining notes are on the crystal's structure and ground state.", "In our runs, under 1% of the halogen-rich crystals that began from a measured structure were metals without moments. So the real crystal may distort, split its valences or take moments, and have a gap, though HSE06 seldom opened one in such a metal's own structure."]}, "run_times": {"this_property": ["Our DFT code, r²SCAN+rVV10 single point with density of states (20 atoms, 100 k-points, 567-point k-mesh for the density of states): 2.5 min on 16 vCPUs (Intel Xeon)."]}}